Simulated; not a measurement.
{"formula": "ScZr2Al", "space_group": "P4/mmm", "property": "orbital make-up of the electronic states", "method": {"name": "r²SCAN, with Löwdin's projections of the states", "program": "our DFT code", "known_error": "In our tests on 61 crystals, our DFT code and VASP agreed within 0.05 eV on a centre and 1 point on a share nine times in ten, but another choice of orbitals often changes a share by 10 to 60% of itself, and typically moves a centre by 0.1 eV, or by 0.3 for an early metal's d and 0.7 for a metal's p."}, "notes": ["Our DFT code projects the states on free atoms' orbitals, made orthogonal by Löwdin's method, and our own script averages over energy, so counts and shares are approximate.", "A shell's centre is the mean energy of the middle 80% of its filled states, over all its element's atoms, and its marks are the means around their 10% and 90% points. Its count includes its share of the bonds, so a formally empty shell has one too.", "Energies are from the Fermi level, and states are counted down to −17 eV. A shell may have gaps between its marks, so its centre is a mean and needn't be a level. Weight in a distant band can pull a mark far out, and the centre too.", "Densities of states are of both spins, and are converged to about 5%, except beside narrow peaks and in dips. Those at the Fermi level are averaged over about 0.1 eV, so beside a steep edge they take in its tail.", "The rest of the states lies in shells that aren't named, such as most elements' outer s, or in no orbital, as between the atoms. Most metals' empty p shells aren't projected on, so their neighbours' counts and shares take in part of that weight.", "The d shell of Sc is wide enough to take in part of the neighbours' states, so its weight in the filled states and at the Fermi level can be too high."], "values": {"filled_shells": {"Sc 3d": {"electrons_per_atom": 1.8, "centre_eV": -1.3, "lower_mark_eV": -3.4, "upper_mark_eV": -0.2}, "Zr 4d": {"electrons_per_atom": 3.2, "centre_eV": -1.41, "lower_mark_eV": -3.4, "upper_mark_eV": -0.3}, "Al 3p": {"electrons_per_atom": 2.5, "centre_eV": -2.16, "lower_mark_eV": -3.7, "upper_mark_eV": -1.0}}, "states_at_the_fermi_level_per_eV_per_atom": 1.01, "mean_states_per_eV_per_atom_in_ranges_from_the_fermi_level": {"−1.5 to 0 eV": 0.95, "−0.3 to 0 eV": 0.87, "0 to 0.3 eV": 1.06, "0 to 1.5 eV": 1.0}, "shares_at_the_fermi_level_percent": {"Zr 4d": 62, "Sc 3d": 24, "Al 3p": 4, "the rest": 10}, "states_at_the_fermi_level_per_eV_per_atom_of_its_element": {"Sc 3d": 0.97, "Zr 4d": 1.25, "Al 3p": 0.15}}, "structure": {"cell": {"a": 4.377, "c": 4.381}, "sites": [["Sc", "1a", 0, 0, 0], ["Zr", "2e", 0, 0.5, 0.5], ["Al", "1c", 0.5, 0.5, 0]], "relaxed_in": "r²SCAN", "starting_structure": "a calculated one from the Alexandria database"}, "ground_state": {"method": "r²SCAN", "program": "our DFT code", "energy_above_hull_meV_per_atom": 32, "magnetic_order": "none"}, "notes_on_the_results": {"notes": ["Within 1.5 eV of the Fermi level the density of states, per eV and atom and averaged over about 0.1 eV, is highest (1.83) at the lower end of that range. Within 1.5 eV of the Fermi level it is lowest (0.18) at the upper end of that range."]}, "run_times": {"this_property": ["Our DFT code, r²SCAN single point with density of states (4 atoms, 8×8×8 k-mesh, 15×15×15 k-mesh for the density of states): 15 s on 4 vCPUs (AMD EPYC)."]}}